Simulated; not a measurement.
{"title": "Selective deposition: a molecule's loss from a full layer of BuPO₃H₂ [butylphosphonic acid] on bare Cu(111), by H₂ [hydrogen]", "notation": "A star marks what is bound to the surface. Where an atom or a bond is called the face's, it may be the layer's.", "scope": "Only a few sorts of loss were searched, and “the by-product” is whatever leaves the layer. The co-reactant has to react within the layer. Any that splits elsewhere on the metal and diffuses in is left out. No other isomer of what leaves was searched.", "series": [{"series": "Selective deposition: a molecule's loss from a layer of BuPO₃H₂ [butylphosphonic acid] on each surface, by H₂ [hydrogen]", "what_changes": "the surface"}, {"series": "Selective deposition: a molecule's loss from a layer of each inhibitor on bare Cu(111), by H₂ [hydrogen]", "what_changes": "the inhibitor"}, {"series": "Selective deposition: a molecule's loss from a layer of BuPO₃H₂ [butylphosphonic acid] on bare Cu(111), by each co-reactant", "what_changes": "the co-reactant"}], "method": {"slab": "The slab was cut from the bulk crystal, with 4 atomic layers. The lowest 2 are held at the bulk's places. Its pattern was then repeated in a wider cell. It carries a layer of PC₄H₁₀O₃ from BuPO₃H₂, held by O–Cu bonds (BuPO₃H₂ → PC₄H₁₀O₃* + ½ H₂), with 8 in the cell, or 5.4 per nm². Learned potentials proposed that packing, and it's full by our own criterion. For each sort of loss up to three molecules were tried, from the half that the potential finds better held (or the nearest pairs, for a disulfide), and the easiest is given. A weaker one may go sooner, and the last ones later. For this record DFT relaxed all but the 54 held atoms of the slab's 252 (Cu₁₀₈P₈C₃₂H₈₀O₂₄), in a periodic cell of 13.08 by 13.08 Å at 120° (1.48 nm²) that is 30 Å high.", "dft": "Plane-wave PAW DFT, with a cutoff of 540 eV (around which the plane waves fade out), a 2×2 mesh of k-points shifted from Γ by 0.5 and 0.5 of a step, Gaussian smearing of 0.2 eV and a dipole correction. Each gas is one molecule in a box, at the same cutoff. Structures were converged on r²SCAN+rVV10's own forces, to 0.03 eV/Å unless a doubt says otherwise, by our optimiser, in which a learned potential only chooses the next point. Each energy is then a single point with a search for lower electronic states, magnetic ones included. The values in optB88-vdW, rev-vdW-DF2 and RPBE are such single points on r²SCAN+rVV10's structures, and not those methods' own minima or saddles. RPBE has no dispersion term, so can put a state that dispersion binds, as it does a large adsorbed molecule, far too high.", "search_for_poses": "The bound state is the lowest unreacted one that the searches for reactions met, so only places near the reacting sites were tried.", "search_for_reactions": "The sorts of reaction were chosen by rule, from the molecule's groups and the face's sites. Each was searched with the potential PET-MAD (PET-MAD-S 1.6, learned from r²SCAN without spin), with D3(BJ) added, from many docked starts at a few sites of each kind, by climbing from half-made bonds and by driving them. DFT followed the likeliest paths of the likeliest sorts, going by their tops and by how firmly their products are held. A product is its own path's, and a lower one may lie at another site. A saddle has a negative curvature in DFT, and was followed down on both sides. No barrier was searched for between the gas, the bound state and a path's own start. A lower path, or another reaction altogether, may exist.", "warnings": "The optimiser's points go through the program's interface for dynamics, which can warn of a trajectory's energy whenever the search jumps to an unrelated structure. A real change of electronic state at a given structure shows against its single point, and is then listed as a doubt.", "states": "All of these are r²SCAN+rVV10's, unless a key names another method. An atom's number is its place in the cell, and a bonded neighbour is any atom within about 1.3 times the sum of the covalent radii, which at a saddle can be a mere contact. Energies count from the surface before the step, with any arriving gas far away. An imaginary wavenumber is from DFT's curvature along a direction that the optimiser's model gave, so its size is a lower limit. Where a molecule has no bound empty level, its LUMO is a state of its box. The dipole is the whole cell's, and is positive where its positive end is on top. Lists of vibrations hold the other atoms still, and so can give a smaller imaginary one. Positions are those of the molecule and the atoms that hold it, with the vacuum along +z."}, "known_errors": ["This method's transition states missed our check against measurements: r²SCAN+rVV10 put 18 of 19, mostly of small molecules on silicon and metals, lower against the gas than experiments do, and was off by 0.38 eV on average (76% of their mean size, or 3.7 decades in a rate at 250 °C), and rev-vdW-DF2 by 0.30 eV (59%). A second check judged r²SCAN+rVV10's mean errors by pass marks that we fixed beforehand. Its measurements are mostly of small molecules, and its desorptions mostly of weakly bound ones, near 200 K. The 55 free-energy barriers to desorption from metals were 22% off, mostly too high, which passes, but is no better than guessing one value for all (rev-vdW-DF2 was 30% off, mostly too low, and misses). Without Au and Ag r²SCAN+rVV10's error is 32%, which would miss. The 31 on bare oxides and graphite were 18% off, which passes (rev-vdW-DF2 was 29% off, and misses). The 20 prefactors of desorption were 1.5 decades off, mostly too high, which only just passes, but is no better than guessing one value for all. The 16 free-energy barriers to a first reaction on metals were 26% off, mostly too low, which misses (rev-vdW-DF2 was 26% off, mostly too low, and misses). The 14 free-energy barriers to a layer's decomposition on metals were 51% off, mostly too high, which misses, and is no better than guessing one value for all (rev-vdW-DF2 was 50% off, and misses). The worst was four times too high, in a perfect layer that left its fragments no free site, and 3 more layers gave no value. The 10 chances that a precursor reacts at a collision were 4.2 decades off, too high in 8, which misses, and is no better than guessing one value for all (rev-vdW-DF2 was 4.0 decades off, too high in 8, and misses). About half of those references are our estimates from the dose that saturates a face, whereas the calculation is for its best site. The 12 chances that H₂ or CH₄ reacts at a collision with a metal were 1.6 decades off, too high in 12, which passes (rev-vdW-DF2 was 1.0 decades off, too high in 10, and passes). The 43 full layers' densities were 27% off, which misses. On metals the outcome was right for 42 of 43 molecules that react on heating, and 18 of 27 that leave whole, which misses. Another 5 of its slowest cases hadn't ended. No rate was checked for a precursor of Mo, Ru or Hf, on a native oxide, or for any precursor on a layer.", "Outside the rates, energies are electronic ones, extrapolated to no smearing, with no zero-point, thermal or entropy terms and no spin–orbit coupling. They hold for this slab and coverage, and the slab's size wasn't varied for this case.", "The layer is one small, perfect patch, and its neighbours' rearranging adds noise to every energy. A molecule beside a gap, a step or an earlier loss may go much sooner. One that has made further bonds to the face or to its neighbours, which this layer leaves out, may go much later.", "These are calculated steps on ideal slabs, and no forecast of whether or where a film grows, even where the methods agree. A rule that we built on such steps called 22 of 50 published cases of selective deposition rightly (44%), where always saying “no selectivity” gets 25."], "doubts": ["Some of these results are doubtful; see the notes after them."], "binding": {"value": {"quantity": "adsorption energy, which is negative where it binds. With its sign turned it's the barrier to desorption, if none lies in the way of adsorption", "eV": {"r²SCAN+rVV10": -0.02, "optB88-vdW": -0.05, "rev-vdW-DF2": -0.04, "RPBE": 0.01}, "agreement": "The slab's 3 methods with dispersion agree on the sign, and span 0.03 eV."}, "held_by": "no bond or hydrogen bond, going by distances", "shortest_distances_Å": {"its H to the face's H": 2.66}, "states": {"the surface alone": {"bonded_neighbours_Å": {"H136": "C127 1.09", "H153": "C145 1.09"}, "bader_charges_e": {"H136": -0.01, "H153": -0.02}, "work_function_eV": 3.67, "dipole_e_Å": 1.04}, "the free molecule": {"bonded_neighbours_Å": {"H253": "H254 0.74", "H254": "H253 0.74"}, "bader_charges_e": {"H253": 0.0, "H254": 0.0}, "homo_lumo_gap_eV": {"r²SCAN+rVV10": 10.91}}, "the bound molecule": {"bonded_neighbours_Å": {"H136": "C127 1.09", "H153": "C145 1.09", "H253": "H254 0.74", "H254": "H253 0.74"}, "bader_charges_e": {"H136": -0.02, "H153": -0.01, "H253": 0.0, "H254": 0.0, "sum over the atoms from the gas": 0.0}, "work_function_eV": 3.67, "dipole_e_Å": 1.04}}, "vibrations": {"method": "r²SCAN+rVV10, harmonic, with imaginary wavenumbers written as negative", "moving_atoms": "H2", "zero_point_energy_less_the_reactants_eV": 0.03, "wavenumbers_per_cm": [4410, 115, 106, 82, 75, 46]}, "positions_Å": "C127 7.54 -4.00 19.95; H136 6.81 -4.13 20.75; C145 8.52 0.33 19.90; H153 7.80 0.12 20.69; H253 6.06 -1.29 22.37; H254 6.45 -1.87 22.11"}, "reactions": [{"sort": "the group's replacement by the co-reactant", "equation": "C₄H₁₀O₃P* + H₂ → BuPO₃H₂ + H*", "reacting_bonds": {"where_the_path's_search_began": "at a Cu atom bonded to nine Cu, for the second molecule that was tried", "bonds_to_form": ["H254–O114"], "bonds_to_break": ["H253–H254"], "pairs_that_the_search_drew_together": ["H253–Cu97"], "bonds_free_to_break_or_stay": ["O114–Cu92", "O115–Cu85", "O115–Cu87", "O115–Cu88"]}, "outcome": "Two saddles were found on the path.", "doubts": ["Some of these results are doubtful; see the notes after them."], "values": [{"quantity": "barrier, from the bound molecule to the highest saddle", "eV": {"r²SCAN+rVV10": 0.92, "optB88-vdW": 1.02, "rev-vdW-DF2": 1.0, "RPBE": 1.45}, "agreement": "The slab's 3 methods with dispersion span 0.10 eV, or 11% of r²SCAN+rVV10's value."}, {"quantity": "energy of the highest saddle, from the reactants apart", "eV": {"r²SCAN+rVV10": 0.9, "optB88-vdW": 0.97, "rev-vdW-DF2": 0.96, "RPBE": 1.46}, "agreement": "The slab's 3 methods with dispersion agree on the sign, and span 0.07 eV, or 8% of r²SCAN+rVV10's value. RPBE, without dispersion, has the same sign as r²SCAN+rVV10."}, {"quantity": "reaction energy with all the products on the surface, from the reactants apart", "eV": {"r²SCAN+rVV10": -0.24, "optB88-vdW": -0.15, "rev-vdW-DF2": -0.23, "RPBE": -0.18}, "agreement": "The slab's 3 methods with dispersion agree on the sign, and span 0.09 eV, or 38% of r²SCAN+rVV10's value. RPBE, without dispersion, has the same sign as r²SCAN+rVV10."}, {"quantity": "reaction energy with the by-product in the gas, from the reactants apart", "eV": {"r²SCAN+rVV10": 1.64, "optB88-vdW": 1.69, "rev-vdW-DF2": 1.25, "RPBE": -1.71}, "agreement": "The slab's 3 methods with dispersion agree on the sign, and span 0.44 eV, or 27% of r²SCAN+rVV10's value. RPBE, without dispersion, has the opposite sign to r²SCAN+rVV10."}, {"quantity": "desorption energy of the by-product, which includes the surface's relaxation afterwards, with no barrier searched for", "eV": {"r²SCAN+rVV10": 1.88, "optB88-vdW": 1.85, "rev-vdW-DF2": 1.48, "RPBE": -1.53}, "agreement": "The slab's 3 methods with dispersion agree on the sign, and span 0.40 eV, or 21% of r²SCAN+rVV10's value. RPBE, without dispersion, has the opposite sign to r²SCAN+rVV10."}], "notes": ["Where two minima follow each other on the path, the saddle between them wasn't located. They can differ in conformation or in bonding."], "states": [{"state": "the path's start", "is": "a minimum", "energy_eV": 0.17, "lengths_Å": {"H254–O114": 4.62, "H253–H254": 0.74, "H253–Cu97": 6.49, "O114–Cu92": 2.25, "O115–Cu85": 2.42, "O115–Cu87": 2.15, "O115–Cu88": 2.06}, "other_bonds_since_the_reactants": "Cu86–O187, Cu94–O151 and Cu96–O222 formed, and Cu82–O241, Cu89–O205 and Cu94–O204 parted"}, {"state": "saddle 1", "is": "a saddle", "energy_eV": 0.9, "lengths_Å": {"H254–O114": 2.38, "H253–H254": 0.73, "H253–Cu97": 3.3, "O114–Cu92": 2.13, "O115–Cu85": 2.34, "O115–Cu87": 2.12, "O115–Cu88": 2.09}, "angles_deg": {"H253–H254–O114": 110, "Cu92–O114–H254": 96}, "imaginary_wavenumber_per_cm": 136, "bonded_neighbours_Å": {"Cu85": "9 Cu at 2.43 to 2.57", "Cu87": "O115 2.12, 9 Cu at 2.46 to 2.58", "Cu88": "O115 2.09, 9 Cu at 2.40 to 2.56", "Cu92": "O114 2.13, 9 Cu at 2.47 to 2.61", "Cu97": "9 Cu at 2.45 to 2.55", "O114": "P113 1.53, Cu92 2.13", "O115": "P113 1.55, Cu88 2.09, Cu87 2.12", "H253": "H254 0.73", "H254": "H253 0.73"}, "bader_charges_e": {"Cu85": 0.13, "Cu87": 0.22, "Cu88": 0.15, "Cu92": 0.2, "Cu97": 0.06, "O114": -1.5, "O115": -1.47, "H253": 0.0, "H254": 0.0}, "work_function_eV": 3.69, "dipole_e_Å": 1.02, "other_bonds_since_the_reactants": "Cu94–O151 formed, and Cu89–O205 and Cu94–O204 parted"}, {"state": "intermediate 1", "is": "a minimum", "energy_eV": 0.35, "lengths_Å": {"H254–O114": 2.23, "H253–H254": 0.78, "H253–Cu97": 1.8, "O114–Cu92": 2.22, "O115–Cu85": 2.36, "O115–Cu87": 2.15, "O115–Cu88": 2.08}, "other_bonds_since_the_reactants": "Cu86–O187, Cu94–O151 and Cu97–H254 formed, and Cu82–O241, Cu89–O205 and Cu94–O204 parted"}, {"state": "intermediate 2", "is": "a minimum", "energy_eV": 0.36, "lengths_Å": {"H254–O114": 2.18, "H253–H254": 0.78, "H253–Cu97": 1.81, "O114–Cu92": 2.16, "O115–Cu85": 2.29, "O115–Cu87": 2.09, "O115–Cu88": 2.15}, "other_bonds_since_the_reactants": "Cu97–H254 formed"}, {"state": "saddle 2", "is": "a saddle", "energy_eV": 0.87, "lengths_Å": {"H254–O114": 1.75, "H253–H254": 0.81, "H253–Cu97": 1.9, "O114–Cu92": 2.96, "O115–Cu85": 2.37, "O115–Cu87": 2.08, "O115–Cu88": 2.19}, "angles_deg": {"H253–H254–O114": 143, "Cu92–O114–H254": 37}, "imaginary_wavenumber_per_cm": 326, "bonded_neighbours_Å": {"Cu85": "9 Cu at 2.45 to 2.54", "Cu87": "O115 2.08, 9 Cu at 2.46 to 2.54", "Cu88": "O115 2.19, 9 Cu at 2.46 to 2.54", "Cu92": "9 Cu at 2.46 to 2.55", "Cu97": "9 Cu at 2.44 to 2.59", "O114": "P113 1.50", "O115": "P113 1.55, Cu87 2.08, Cu88 2.19", "H253": "H254 0.81", "H254": "H253 0.81"}, "bader_charges_e": {"Cu85": 0.12, "Cu87": 0.22, "Cu88": 0.16, "Cu92": 0.13, "Cu97": 0.16, "O114": -1.51, "O115": -1.47, "H253": -0.12, "H254": 0.13}, "work_function_eV": 3.8, "dipole_e_Å": 0.93}, {"state": "the path's end", "is": "a minimum", "energy_eV": -0.24, "lengths_Å": {"H254–O114": 1.06, "H253–H254": 2.72, "H253–Cu97": 1.7, "O114–Cu92": 2.86, "O115–Cu85": 2.39, "O115–Cu87": 2.08, "O115–Cu88": 2.42}, "bonded_neighbours_Å": {"Cu85": "9 Cu at 2.44 to 2.55", "Cu87": "O115 2.08, 9 Cu at 2.46 to 2.55", "Cu88": "9 Cu at 2.42 to 2.54", "Cu92": "H253 1.68, 9 Cu at 2.47 to 2.54", "Cu97": "H253 1.70, 9 Cu at 2.47 to 2.55", "O114": "H254 1.06, P113 1.57", "O115": "P113 1.52, Cu87 2.08", "H253": "Cu92 1.68, Cu97 1.70, Cu96 1.72", "H254": "O114 1.06"}, "bader_charges_e": {"Cu85": 0.11, "Cu87": 0.2, "Cu88": 0.08, "Cu92": 0.14, "Cu97": 0.19, "O114": -1.5, "O115": -1.5, "H253": -0.3, "H254": 0.66}, "work_function_eV": 3.51, "dipole_e_Å": 1.17, "other_bonds_since_the_reactants": "Cu92–H253 and Cu96–H253 formed"}, {"state": "the surface after the step", "is": "a minimum", "lengths_Å": {"H253–Cu97": 1.72}, "bonded_neighbours_Å": {"Cu85": "9 Cu at 2.45 to 2.53", "Cu87": "9 Cu at 2.45 to 2.58", "Cu88": "9 Cu at 2.45 to 2.55", "Cu92": "H253 1.68, 9 Cu at 2.47 to 2.53", "Cu97": "H253 1.72, 9 Cu at 2.47 to 2.60", "H253": "Cu92 1.68, Cu96 1.70, Cu97 1.72"}, "bader_charges_e": {"Cu85": 0.01, "Cu87": 0.05, "Cu88": 0.04, "Cu92": 0.14, "Cu97": 0.27, "H253": -0.3}, "work_function_eV": 3.76, "dipole_e_Å": 0.97, "other_bonds_since_the_reactants": "Cu92–H253 and Cu96–H253 formed"}, {"state": "the leaving gas", "is": "a molecule of PC₄H₁₁O₃", "lengths_Å": {"H254–O114": 0.96}, "bonded_neighbours_Å": {"O114": "H254 0.96, P113 1.60", "O115": "P113 1.47", "H254": "O114 0.96"}, "bader_charges_e": {"O114": -1.4, "O115": -1.54, "H254": 0.61}, "homo_lumo_gap_eV": {"r²SCAN+rVV10": 6.81}}], "vibrations_at_its_top": {"method": "r²SCAN+rVV10, harmonic, with imaginary wavenumbers written as negative", "moving_atoms": "C4H13O5P", "zero_point_energy_less_the_reactants_eV": 0.15, "wavenumbers_per_cm": [4475, 3112, 3085, 3082, 3063, 3049, 3027, 3021, 3010, 3007, 2993, 2598, 1495, 1488, 1483, 1467, 1458, 1394, 1379, 1336, 1330, 1309, 1268, 1241, 1231, 1221, 1112, 1079, 1069, 1040, 1026, 993, 950, 912, 900, 891, 864, 834, 814, 782, 775, 743, 740, 704, 534, 522, 492, 460, 420, 397, 343, 335, 331, 316, 276, 275, 266, 252, 218, 198, 180, 159, 145, 144, 138, 109, 86, 65, -52]}, "positions_Å": {"saddle 1": "Cu85 2.91 5.04 12.10; Cu87 2.92 2.51 12.12; Cu88 5.13 3.78 12.04; Cu92 5.16 1.23 12.22; Cu97 7.27 -0.05 12.06; C109 4.28 1.48 19.92; C110 3.59 2.07 18.69; C111 4.50 2.14 17.46; C112 3.73 2.65 16.24; P113 4.73 2.97 14.79; O114 5.45 1.72 14.28; O115 3.86 3.58 13.68; O116 5.79 4.02 15.27; H117 5.14 2.08 20.22; H118 3.59 1.43 20.76; H119 4.63 0.46 19.72; H120 3.22 3.07 18.92; H121 2.71 1.47 18.44; H122 5.34 2.81 17.68; H123 4.91 1.15 17.26; H124 2.94 1.95 15.95; H125 3.27 3.61 16.46; H126 5.69 4.95 14.85; H253 7.05 -0.20 15.34; H254 7.14 0.10 14.68", "the surface after the step": "Cu85 2.92 4.99 12.07; Cu87 2.95 2.51 12.07; Cu88 5.07 3.74 12.08; Cu92 5.09 1.27 12.11; Cu96 5.07 -1.22 12.04; Cu97 7.26 0.00 12.23; H253 5.74 0.01 13.01"}, "notes_on_the_results": {"doubts": ["By the adsorbed complex, Cu94–O204 parted too. The energies include that.", "At saddle 1 none of the step's own bonds is clearly forming or breaking: each is either well beyond a bond's length or little changed by the unstable mode, in which H253 moves most. So it's either a very loose saddle or that of another motion on the way, such as a group's turning. Values that rest on it are this path's, and a better path may lie lower."]}}], "rates": {"about": "Rates are by transition-state theory, from each named method's energies on r²SCAN+rVV10's structures, with a value for each temperature. The spread is the range of the methods' logarithms. rev-vdW-DF2 and optB88-vdW are close kin, so their agreement shows little. Gases are ideal, with their translation, rigid rotation, symmetry number and spin. Calculated vibrations are r²SCAN+rVV10's harmonic ones, of the whole molecule and of the surface's light atoms that it engages. A small imaginary one counts as real, and any under 50 cm⁻¹ is raised to that. Every site is taken to cover 0.2 nm², to match the calculated one, to ignore its neighbours and to trap each molecule that strikes it while it's empty. Desorption follows from that by detailed balance. “At once” marks a constant over kT/h, about 10¹³ s⁻¹, where this theory fails and no spread is given. A reaction's rate is how fast an unreacted site is converted for good, if that were its only reaction. A layer's group that leaves as a molecule counts as lost only once it's in the gas. The rate includes the wait for a molecule, so it can't exceed the collisions, and methods that all reach that limit may still differ on the barrier. Tunnelling, other conformers and a weakly bound molecule's free gliding are left out, so the spread isn't the whole error. These are single steps on an ideal face, and not rates of growth.", "celsius": [150, 250, 350, 450], "gas_pressure_Pa": 10, "log10_collisions_with_a_site_per_second": [5.3, 5.2, 5.2, 5.1], "the_whole_molecule": {"vibrations": "calculated", "entropy_of_adsorption_J_per_mol_K_at_250_C_and_1_bar": -43, "desorption": {"log10_prefactor_per_second_at_250_C": 11.3, "log10_rate_constant_per_second": {"r²SCAN+rVV10": [12.0, 11.9, 11.8, 11.7], "rev-vdW-DF2": [11.9, 11.8, 11.7, 11.6], "optB88-vdW": [11.7, 11.6, 11.5, 11.5], "spread": [0.3, 0.3, 0.3, 0.2]}}, "log10_share_of_sites_taken_if_it_did_not_react": {"r²SCAN+rVV10": [-6.8, -6.7, -6.6, -6.5], "rev-vdW-DF2": [-6.6, -6.6, -6.5, -6.4], "optB88-vdW": [-6.4, -6.4, -6.4, -6.3], "spread": [0.4, 0.3, 0.2, 0.2]}}, "reactions": [{"equation": "C₄H₁₀O₃P* + H₂ → BuPO₃H₂ + H*", "vibrations": "calculated", "over_its_transition_state_from_the_bound_molecule": {"log10_prefactor_per_second_at_250_C": 9.3, "arrhenius_activation_energy_eV_at_250_C": {"r²SCAN+rVV10": 0.97, "rev-vdW-DF2": 1.05, "optB88-vdW": 1.07}, "log10_rate_constant_per_second": {"r²SCAN+rVV10": [-2.3, -0.1, 1.4, 2.5], "rev-vdW-DF2": [-3.2, -0.8, 0.8, 2.0], "optB88-vdW": [-3.5, -1.0, 0.6, 1.8], "spread": [1.2, 0.9, 0.8, 0.7]}}, "log10_reverse_rate_constant_per_second": {"r²SCAN+rVV10": [-0.7, 2.0, 3.8, 5.2], "rev-vdW-DF2": [-1.4, 1.4, 3.4, 4.8], "optB88-vdW": [-0.6, 2.1, 3.9, 5.2], "spread": [0.8, 0.7, 0.5, 0.4]}, "desorption_of_its_by_product": {"log10_prefactor_per_second_at_250_C": 21.3, "arrhenius_activation_energy_eV_at_250_C": {"r²SCAN+rVV10": 1.87, "rev-vdW-DF2": 1.47, "optB88-vdW": 1.85}, "log10_rate_constant_per_second": {"r²SCAN+rVV10": [-1.0, 3.2, 6.1, 8.2], "rev-vdW-DF2": [3.8, 7.1, 9.4, 11.0], "optB88-vdW": [-0.7, 3.5, 6.4, 8.4], "spread": [4.8, 3.9, 3.3, 2.8]}}, "log10_chance_that_a_colliding_molecule_reacts_before_it_leaves": {"r²SCAN+rVV10": [-14.8, -12.0, -10.4, -9.2], "rev-vdW-DF2": [-15.1, -12.6, -10.9, -9.6], "optB88-vdW": [-15.5, -12.7, -10.9, -9.7], "spread": [0.7, 0.7, 0.5, 0.5]}, "log10_rate_per_site_per_second": {"r²SCAN+rVV10": [-9.5, -6.8, -5.2, -4.0], "rev-vdW-DF2": [-9.8, -7.4, -5.7, -4.5], "optB88-vdW": [-10.3, -7.5, -5.8, -4.5], "spread": [0.8, 0.7, 0.6, 0.5]}}]}, "notes_on_the_results": {"doubts": ["The layer is crowded, in that its weakest molecule gains 0.6 eV less than a lone one in r²SCAN+rVV10. Any one molecule's loss can relieve that, so a fast loss may only thin the layer.", "The face has rearranged under the bound molecule, in that 3 of its Cu–O bonds parted. The binding includes that, and no barrier to it was searched for."]}, "run_times": ["r²SCAN+rVV10 relaxation, with the learned potential PET-MAD choosing the steps, 6 runs (235 to 254 atoms): 203 to 674 s each on 16 vCPUs (AMD EPYC).", "r²SCAN+rVV10 single point, with a search for lower electronic states, 12 runs (235 to 254 atoms): 1,395 to 5,499 s each on 16 vCPUs (AMD EPYC, Intel Xeon).", "r²SCAN+rVV10 relaxation of a molecule in the DFT code, with the learned potential PET-MAD choosing the steps, 2 runs (2 to 19 atoms): 13 to 49 s each on 8 vCPUs (AMD EPYC, Intel Xeon).", "r²SCAN+rVV10 single point of a molecule in the DFT code, with a search for lower electronic states, 2 runs (2 to 19 atoms): 18 to 74 s each on 8 vCPUs (AMD EPYC, Intel Xeon).", "search for the step's paths with the learned potential PET-MAD and D3(BJ) (254 atoms): 8,807 s on 32 vCPUs (AMD EPYC).", "r²SCAN+rVV10 search for saddles and their ends in the DFT code, with the learned potential PET-MAD choosing the steps (254 atoms): 12,764 s on 16 vCPUs (AMD EPYC).", "anneals by molecular dynamics, and relaxations with a learned potential, and not DFT (235 atoms): 70 s on one shared H100.", "rev-vdW-DF2 single point of a molecule in the DFT code, with a search for lower electronic states, 2 runs (2 to 19 atoms): 10 to 28 s each on 8 vCPUs (AMD EPYC).", "optB88-vdW single point of a molecule in the DFT code, with a search for lower electronic states, 2 runs (2 to 19 atoms): 10 to 30 s each on 8 vCPUs (AMD EPYC).", "RPBE single point of a molecule in the DFT code, with a search for lower electronic states, 2 runs (2 to 19 atoms): 6 to 23 s each on 8 vCPUs (AMD EPYC).", "rev-vdW-DF2 single point, with a search for lower electronic states (252 atoms): 1,212 s on 16 vCPUs (AMD EPYC).", "optB88-vdW single point, with a search for lower electronic states (252 atoms): 1,367 s on 16 vCPUs (Intel Xeon).", "RPBE single point, with a search for lower electronic states (252 atoms): 1,234 s on 16 vCPUs (AMD EPYC).", "a run of the DFT code that needed more memory, 2 runs (235 to 254 atoms): 939 to 2,500 s each on 16 vCPUs (AMD EPYC).", "rev-vdW-DF2 single points on 5 structures in the DFT code, with a search for lower electronic states (254 atoms): 3,497 s on 32 vCPUs (AMD EPYC).", "optB88-vdW single points on 5 structures in the DFT code, with a search for lower electronic states (254 atoms): 3,539 s on 32 vCPUs (Intel Xeon).", "RPBE single points on 5 structures in the DFT code, with a search for lower electronic states (254 atoms): 11,671 s on 16 vCPUs (Intel Xeon).", "r²SCAN+rVV10 force constants by finite differences in the DFT code, 12 runs (235 to 254 atoms): 1,181 to 16,790 s each on 16 vCPUs (AMD EPYC, Intel Xeon).", "r²SCAN+rVV10 force constants by finite differences in the DFT code, 2 runs (2 to 19 atoms): 25 to 796 s each on 8 vCPUs (AMD EPYC, Intel Xeon)."]}